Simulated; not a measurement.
{"material": "amorphous Ga₉₁Mg₉ oxide", "nominal_atomic_percent": {"Ga": 37.07, "Mg": 3.67, "O": 59.27}, "how_its_cells_were_made": "The learned potential PET-MAD-S 1.6 cooled 6 melts of about 102 atoms (starting temperature 2700 to 3100 K) at 60 to 69 K/ps, with its pressure corrected to DFT's, to 45% of their starting temperature, and then to 300 K in a few ps. VASP, in r²SCAN+rVV10 without spin, then relaxed each glass's atoms and volume at 0 K. Springs kept the hot anions from pairing. So fast a quench leaves more disorder than a real glass has, and the composition may really crystallise or unmix.", "cell": "Number 1 of 6. One cell's values scatter about the glass's.", "atoms_in_the_cell": {"Ga": 38, "Mg": 4, "O": 61}, "structure": {"method": "A learned potential's quench, last relaxed in r²SCAN+rVV10 by our DFT code.", "cubic_cell_side_angstrom": 10.739, "positions_angstrom": {"Ga": [[4.46, 4.84, 6.88], [4.54, 10.33, 0.36], [6.24, 2.95, 8.24], [7.72, 10.11, 10.55], [6.18, 6.3, 4.38], [5.93, 1.94, 0.64], [2.31, 3.61, 4.47], [7.71, 5.36, 7.01], [3.27, 7.22, 6.07], [4.2, 4.22, 10.37], [1.9, 5.29, 1.63], [6.34, 8.31, 2.15], [0.27, 4.28, 6.93], [0.82, 1.56, 8.16], [3.62, 1.43, 8.66], [8.35, 6.79, 9.92], [8.62, 2.02, 9.31], [4.48, 10.68, 3.32], [3.23, 8.96, 8.58], [8.61, 7.91, 5.4], [10.54, 4.33, 10.13], [3.18, 7.86, 2.94], [0.82, 6.22, 4.36], [5.12, 7.25, 10.35], [9.69, 9.14, 8.47], [2.09, 6.15, 9.12], [10.2, 10.32, 6.01], [4.89, 1.97, 5.73], [2.54, 10.49, 5.84], [6.64, 8.45, 7.8], [10.43, 1.19, 0.92], [4.75, 4.96, 2.54], [10.21, 3.54, 2.94], [7.27, 10.48, 4.88], [9.11, 6.41, 2.79], [9.02, 2.44, 6.15], [7.23, 3.04, 3.62], [9.27, 9.36, 2.49]], "Mg": [[7.59, 4.21, 0.82], [2.58, 2.04, 0.48], [1.21, 0.45, 3.11], [0.63, 7.65, 0.39]], "O": [[1.27, 4.83, 5.49], [4.86, 6.36, 5.74], [2.98, 9.65, 3.14], [6.93, 9.05, 6.12], [4.85, 6.91, 2.96], [4.74, 4.12, 8.6], [9.18, 4.36, 6.76], [7.5, 6.77, 8.22], [9.88, 6.82, 4.48], [4.83, 8.62, 0.95], [3.8, 0.73, 4.87], [3.08, 4.79, 3.23], [10.3, 3.03, 1.12], [6.4, 1.6, 4.7], [9.81, 7.95, 9.84], [10.0, 7.78, 1.88], [7.88, 2.11, 7.66], [2.25, 7.34, 4.55], [3.52, 10.46, 9.59], [4.42, 2.25, 10.32], [7.14, 2.45, 1.89], [0.45, 5.19, 2.85], [5.04, 8.25, 8.74], [6.16, 0.27, 10.52], [0.95, 10.39, 4.97], [6.02, 4.48, 3.82], [10.03, 0.25, 2.48], [8.76, 0.63, 5.69], [2.09, 2.28, 9.28], [0.16, 2.43, 6.62], [7.55, 6.44, 5.59], [6.33, 4.17, 6.75], [2.14, 7.15, 1.68], [7.08, 2.86, 9.99], [3.21, 8.95, 6.7], [1.13, 2.51, 3.59], [5.53, 4.51, 0.95], [8.83, 5.07, 10.22], [6.01, 9.73, 3.54], [3.75, 3.45, 5.72], [9.1, 0.6, 10.44], [10.29, 2.68, 9.26], [5.11, 1.59, 7.54], [10.55, 10.69, 7.93], [9.78, 8.58, 6.69], [0.9, 5.69, 0.05], [2.78, 3.92, 0.81], [2.4, 0.75, 7.33], [7.84, 9.44, 8.84], [3.02, 6.03, 7.44], [7.38, 7.15, 3.14], [4.44, 0.88, 1.72], [8.63, 4.72, 2.43], [1.87, 8.0, 9.32], [8.94, 2.99, 4.31], [1.43, 0.67, 1.09], [6.83, 7.05, 0.22], [3.73, 6.08, 10.18], [7.73, 9.37, 1.44], [0.71, 5.03, 8.49], [8.71, 9.35, 4.23]]}}, "density": {"method": "The volume that VASP's r²SCAN+rVV10 gave after the learned potential's quench.", "known_error": "It was 4% from the measured density (root mean square) in 45 oxide glasses and dense films.", "g_per_cm3": 4.99}, "thermal_conductivity": {"method": "Calculated by the harmonic theory of Allen and Feldman, in r²SCAN+rVV10 without spin, by our plane-wave PAW DFT code. That relaxed the cell's atoms again at its volume, to 0.003 eV/Å, and found its force constants by perturbation theory, at 500 eV and Γ. They were interpolated to 4×4×4 wavevectors, with the long-ranged forces of the Born charges. A mode's diffusivity sums its couplings to the others by the heat flux, and we gave that sum's delta function a Gaussian's standard deviation of 1.1 meV, which is four spacings of the lower half of the modes. The modes have Bose–Einstein statistics, and the structure is frozen at every temperature. Anharmonicity, the long free paths of sound waves, any electrons' heat and a film's interfaces are left out.", "known_error": "It usually reads low, and it failed its check on films. For about 55 bulk oxide glasses at room temperature, it gave a median 0.8 of the measured value, and 0.65 to 1.1 for eight in ten. About a quarter of those were measured as diffusivities, which we multiplied by our own heat capacities. For 19 oxide and nitride films the median was 0.8 too, but that range was 0.5 to 1.6, and it predicted the changes between one laboratory's films no better than assuming none. In–Zn and In–Ga–Zn oxides read 0.45 to 0.75, and no oxide of Hf or Zr could be checked. Other temperatures are nearly unchecked, and the cold values can be much lower still, as Si₃N₄'s was at 100 K.", "at_300_k_w_per_m_k": 0.931, "along_x_y_and_z_at_300_k_w_per_m_k": [0.96, 0.868, 0.965], "by_temperature_w_per_m_k": {"100 K": 0.513, "150 K": 0.689, "200 K": 0.802, "250 K": 0.878, "300 K": 0.931, "400 K": 0.997, "500 K": 1.03, "600 K": 1.06}}, "dielectric_response": {"method": "Perturbation theory in r²SCAN+rVV10 by our DFT code, on a shifted 2×2×2 mesh, with the ions' part from the harmonic modes at Γ. One soft mode can dominate that part in a cell.", "known_error": "These weren't themselves checked against measurements. In 356 oxide cells both constants were a median 2% above those of a method in VASP, whose static constant erred by about 25% against measured oxides. That one was 1.6 to 1.8 times too high for five of nine films with much La or Zr, and only 0.4 to 0.6 of the four highest measured constants, those of Nb₂O₅, SrTa₂O₆, LaLuO₃ and a bismuth borate.", "electronic_dielectric_constant": 3.48, "static_dielectric_constant": 11.5, "mean_born_charges_e": {"Ga": 2.9, "Mg": 2.13, "O": -1.95}}, "run_times": ["r²SCAN+rVV10 relaxation, perturbation theory with a field and Allen–Feldman sums in our DFT code (103 atoms): 706 s on 16 vCPUs (AMD EPYC)."]}